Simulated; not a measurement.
{"formula": "MgIr5Ga4", "space_group": "P4/mmm", "property": "optical response and colour of a metal", "method": {"name": "r²SCAN", "program": "dft", "known_error": "In our tests on 21 metals, its reflectance near 633 nm missed the measured one by 4 percentage points in the median, but by 19 to 28 in copper, TiN and AuAl₂, and in an earlier test by 38 in VN."}, "notes": ["The spectrum is that of independent particles, without local fields or spin–orbit coupling. The free electrons' damping isn't calculated, but taken as 0.1 eV. The transitions between bands are smeared by 0.1 eV, and their lifetimes, which would smooth peaks and dips, are left out.", "A reflectance is a flat surface's at normal incidence, and the colour is that of its mirror reflection in daylight. They and ε are means over polarisations. The film is free-standing and has that mean ε, and the sunlight is AM1.5G. The sphere is far smaller than the wavelength, and a value for a range is a mean over photon energy.", "The lowest plasmon is taken as the first energy at which ε₁ rises through zero with an ε₂ under 2, or under 5 if that zero is sharp. The strongest peak of energy loss can lie far higher. Over 8 eV ε₁ often grazes zero, so the plasmon can be many eV wide, and another zero could have counted. Its energy hasn't been tested against measurement."], "values": {"unscreened_plasma_energy_of_free_electrons_eV": 5.06, "least_unscreened_plasma_energy_over_polarisations_eV": 4.59, "polarisation_of_plasmon_and_onset": "across c", "lowest_plasmon_eV": 19.85, "interband_onset_eV": null, "reflectance_percent": {"450 nm": 45, "550 nm": 46, "633 nm": 50, "650 nm": 51}, "permittivity_at_633_nm": {"ε1": 1.1, "ε2": 17}, "interband_ε2": {"0.5 eV": 29, "0.75 eV": 23, "1 eV": 21, "1.25 eV": 22, "1.5 eV": 22, "2 eV": 16, "3 eV": 13, "5 eV": 6.9}, "colour_CIELAB": {"L*": 74, "a*": 2, "b*": 2, "C*": 3}, "sunlight_absorbed_by_an_opaque_piece_percent": 46, "daylight_through_a_10_nm_film_percent": 29, "width_of_hyperbolic_range_eV": 0.0, "absorption_of_a_small_sphere_in_water_um2_per_um3": {"400 to 700 nm": 15, "700 to 1350 nm": 6.4}, "mean_interband_ε2_from_800_to_2500_nm": 23}, "structure": {"cell": {"a": 3.035, "c": 15.172}, "sites": [["Mg", "1a", 0, 0, 0], ["Ir", "1d", 0.5, 0.5, 0.5], ["Ir", "2h", 0.5, 0.5, 0.1076], ["Ir", "2h", 0.5, 0.5, 0.3028], ["Ga", "2g", 0, 0, 0.1979], ["Ga", "2g", 0, 0, 0.3995]], "relaxed_in": "r²SCAN", "starting_structure": "a calculated one from the Alexandria database"}, "ground_state": {"method": "r²SCAN", "program": "dft", "energy_above_hull_meV_per_atom": 32, "magnetic_order": "none"}, "notes_on_the_results": {"notes": ["The free electrons' plasma energy is 5.06 eV (5.3 across c and 4.6 along c). The plasmon is given for light polarised across c, where the crystal conducts best. That polarisation's ε₁ first rises through zero at 1.26 eV, but with an ε₂ of 22 that is too damped to count as a plasmon. The lowest zero that is sharp, or has little loss, is the plasmon at 19.85 eV.", "For light polarised across c, the ε₂ of the transitions between bands is already over 1 at 0.3 eV, the lowest energy that is looked at, so no onset is given. A clear window, in which it stays under 1 just above the plasmon, is looked for only where the plasmon lies under 5 eV.", "Between 0.5 and 5 eV, a small sphere of it in water absorbs with its most prominent peak at 4.91 eV, where its cross-section for each volume is 54 μm² per μm³ and ε is 0.82 + 6.5i. The sphere's plasmon needs ε₁ near −3.5 and a small ε₂.", "From 4.18 eV to 4.74 eV, ε₁ is negative for one polarisation and positive for another, and that is the widest of several such stretches. But to count as hyperbolic it has to be larger in size than ε₂ in both, and no such range is 0.05 eV wide. Within that stretch it comes nearest at 4.27 eV, where ε is 0.52 + 10i across c and −0.60 + 11i along c."]}, "run_times": {"this_property": ["r²SCAN single point with independent-particle optics (10 atoms, 392 k-points, 143 bands, k·p interpolation between the k-points): 55 s on 4 vCPUs (AMD EPYC)."]}}